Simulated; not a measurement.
{"film": "amorphous In–Ga oxide (In:Ga = 1:1)", "defect": "one added Cl", "series": "Added Cl atoms in amorphous In–Ga oxide (In:Ga = 1:1), from site to site", "method": "Plane-wave PAW DFT in our DFT code, at the one k-point (¼, ¼, ¼) and at the film's own fixed lattice. r²SCAN found the structures, with the middle of a smooth cutoff at 330 eV in the searches and then at 540 eV. HSE06, DD-PBE0 and HISS are single points at those structures, at 510 eV. DD-PBE0 has 1/ε∞ = 0.275 of exact exchange, by the film's calculated ε∞, and HISS is a double range-separated hybrid. An even number of electrons was relaxed without spin, and then tested for a lower magnetic state in r²SCAN, but not in the hybrids. \"HSE06, relaxed\" is no single point, but has each structure converged again in HSE06. At each charge DFT relaxed starting structures about the site. Where a first round of those gave a form of the wanted sort, with an even number of electrons, a learned potential proposed more. The lowest form of that sort was taken, which needn't be the lowest in the cell. Where hops were searched, it then settled, step by step, into any lower minimum that it reaches with its charge kept, either over less than 0.2 eV or, if that minimum is no hop away, by a way no higher than its lowest hop. The film wasn't annealed about it. Only the ion Cl⁻ was searched, between the film's atoms or in the place of an O that it pushes out. The first starts lay within about 3.5 Å of the chosen O, and were followed wherever they relaxed to. A formation energy has the Fermi level at the same method's conduction edge, counts Cl from ½Cl₂ at rest, and has Kumagai and Oba's correction for a charge's images. The edges are from a 2×2×2 mesh through Γ. Electrons that spread over more than a quarter of the atoms are the band's, and give no value. Atoms' charges and spins, lengths and harmonic wavenumbers are r²SCAN's, the last with all but the defect's own atoms held. A free energy adds the ideal gases, those atoms' modes and an O₂'s spin states, less the chosen O's three modes for each O of the film that those atoms include or replace, and no other change in the film's vibrations or edges. To see whether the glass itself had relaxed, each of r²SCAN's forms was undone and relaxed, which can miss a gain. A form one hop away wasn't, and may include one. It's the end of a hop that was recorded, and others may end lower. In, Ga and Zn count as bonded to O, F or N within 2.65, 2.35 and 2.5 Å, and to Cl within 0.35 more. Two anions are bonded within 2.1 Å, or 2.3 with Cl. A metal's count of O leaves out an added O₂. Its bond to O is broken or made if it passes that length by 0.15 Å on both sides. Coordinates are in Å from the middle of the defect's anions, or from the O that has most of a lone hole, as are a form's distances to the chosen site and to other forms. The film's change leaves out any atom that is added or taken out, with its bonds.", "film's_making": "The film is modelled by 8 cubic, periodic and stoichiometric cells of 180 atoms, with no surface and no hydrogen of their own. A learned potential cooled each from a melt, at 10 K/ps from 1,900 to 700 K, at no pressure. r²SCAN relaxed the cells to zero pressure, though a cube keeps a shear stress of about 1 GPa, and aged them: it put a vacancy (neutral, and +2) or a proton at each O, or a hydride beside each metal atom, relaxed, undid that and relaxed again, and kept any form that was over 0.04 eV lower with no O–O or metal–metal bond. A wider search can still find lower ones. A sputtered or ALD film isn't made so, and its structure may differ.", "known_errors": "At 30 sites of ten such defects in three compositions, r²SCAN's search was repeated with up to twice the starts and other random shakes. Of their 55 forms, 51 kept their energy within 0.05 eV. The other four differed by 0.3 to 0.5 eV (20 to 35% of r²SCAN's mean gap), two each way, so a search can miss a lower form. In cells four times as large, relaxed again in r²SCAN at the lower cutoff and with no new search, 55 formation energies moved by 0.13 eV, and 39 levels by 0.12 (root mean squares; both about 9% of that gap). Those of charged added O, of two holes and of two trapped electrons moved by up to 0.5. At the same structures, 16 r²SCAN levels differed in VASP by 0.04 eV, and 47 formation energies by 0.08 (root mean squares; 3 and 6% of that gap).", "lab_check": "No energy or level of this defect in an amorphous film was compared with a measurement, so those and their trends with composition are unchecked. In crystals, the enthalpies of making ZnCl₂, GaCl₃ and InCl₃ from their metals' oxides and Cl₂, with O₂ given off, were compared with measured ones, at 298 K and with r²SCAN's harmonic modes. HSE06's were 0.06 eV off for each Cl (a root mean square; 25% of these small enthalpies), within our bar of 0.2 eV, r²SCAN's 28%, DD-PBE0's 24% and HISS's 9%. HSE06's changes between metals were off by 12% of the measured changes, within our bar of 50%. None has dispersion, which would lower these open crystals, so errors may cancel there. HSE06's gap of amorphous InGaZnO₄ is 21% under measured ones, and DD-PBE0's and HISS's are 8 to 9% over.", "cell": {"atoms": "In36 Ga36 O108", "side_Å": 13.14, "film's_density_g/cm³": 6.02}, "site": "cell 1, site 140, an O that was chosen at random, apart from its cell's others", "cell's_gap_eV": {"r²SCAN": 1.6, "HSE06": 2.63, "DD-PBE0": 3.58, "HISS": 3.61, "HSE06, relaxed": 2.66}, "calculated_static_permittivity_in_the_correction": 12.9, "charges": [{"charge": "−1", "starting_structures": "63", "it_is": "a chloride ion", "its_anions": [{"atom": "Cl", "its_metals_(and_how_many_O_each_has)": "In at 2.59 Å (5 O), In at 2.85 Å (4 O), In at 2.97 Å (5 O)", "Bader_charge_e": -0.69}], "from_the_chosen_site_Å": 7.89, "film's_change": {"furthest_move": "O by 1.27 Å", "move_over_0.5_Å": "1 O and 1 Ga", "bonds_broken": "2 In–O and 1 Ga–O", "bonds_made": "1 Ga–O"}, "atoms_within_3.5_Å_xyz": "Cl 0.00 0.00 0.00; In -0.85 0.56 -2.39; In 0.10 -2.51 -1.34; O 2.82 0.73 0.33; Ga 2.45 -0.71 1.46; In 1.47 2.54 0.43; O 0.91 1.76 2.23; O -1.61 -1.47 -2.05; O 1.08 -0.28 -2.81; O -2.71 0.81 -1.33; O 1.16 -1.41 2.55; O -2.55 -1.50 1.07; O -0.38 3.15 -0.25; Ga -2.93 -1.14 -0.72; O 2.51 -2.18 0.30; Ga -0.82 1.94 2.59; O -0.27 -3.42 0.45; In 2.80 0.57 -2.02", "its_own_atoms'_wavenumbers_cm⁻¹": [252, 173, 152], "formation_energy_eV": {"r²SCAN": -0.82, "HSE06": -0.73, "DD-PBE0": -1.19, "HISS": -1.37, "HSE06, relaxed": -0.79}, "of_which_the_images'_correction_in_r²SCAN_eV": 0.11, "to_add_for_a_free_energy_eV": {"against": "1 bar of Cl₂", "100 °C": 0.34}}], "note_on_the_runs": "A run of rough relaxations has up to four, with the time of all and the steps of the longest.", "run_times": ["rough r²SCAN relaxations of a search, in our DFT code, 19 runs (180 to 181 atoms): 98 to 2,684 s each on 4 vCPUs (AMD EPYC, Intel Xeon).", "relaxations with a learned potential, and not DFT (181 atoms): 6 s on one shared H100.", "r²SCAN relaxation and single point, in our DFT code (181 atoms): 391 s on 8 vCPUs (Intel Xeon).", "single points in HSE06, DD-PBE0, HISS, with the search for lower states, in our DFT code (181 atoms): 58 s on one H100.", "HSE06 relaxation and single point, in our DFT code (181 atoms): 28 s on one H100.", "r²SCAN force constants by finite differences, in our DFT code, 2 runs (180 to 181 atoms): 284 to 474 s each on 8 vCPUs (AMD EPYC, Intel Xeon).", "the molecule Cl₂ in each method, with its modes, in our DFT code (2 atoms): 314 s on 8 vCPUs (Intel Xeon).", "rough r²SCAN relaxations of a search, in our DFT code (180 atoms): 9 s on one H200.", "r²SCAN relaxation and single point, in our DFT code (180 atoms): 14 s on one H200.", "single points in HSE06, DD-PBE0, HISS, with the search for lower states, in our DFT code (180 atoms): 38 s on one H200.", "HSE06 relaxation and single point, in our DFT code (180 atoms): 20 s on one H200.", "single points in r²SCAN, HSE06, DD-PBE0, HISS, with the search for lower states, in our DFT code (180 atoms): 132 s on one H200.", "single points in HSE06, with the search for lower states, in our DFT code (180 atoms): 41 s on one H200."]}